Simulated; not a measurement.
{"formula": "YMoN3", "space_group": "P2_1/m", "property": "refractive index and optical absorption", "method": {"name": "r²SCAN by independent particles, moved to HSE06's gap, without excitons, local fields, phonons or spin–orbit coupling", "program": "dft", "known_error": "In our tests on 54 crystals with direct gaps over 1.2 eV, it missed the refractive index measured below the gap by 3% on average, while Abbe numbers were about a quarter too high, and absorption near the edge was often only half the measured."}, "notes": ["The onsets share the error of HSE06's gap. In our tests on 150 semiconductors to which it gave 1 to 4 eV, HSE06 missed the measured gap by 0.3 eV on average, and was up to about 1 eV too narrow in ionic ones.", "The remaining notes are on the crystal's structure and ground state.", "The gap in r²SCAN is typically 20 to 30% too narrow, by our tests."], "caution": "Some of these results are doubtful; see the notes after them.", "structure": {"cell": {"a": 5.703, "b": 3.632, "c": 7.932, "beta": 109.13}, "sites": [["Y", "2e", 0.1997, 0.25, 0.3981], ["Mo", "2e", 0.3888, 0.25, 0.8177], ["N", "2e", 0.0751, 0.25, 0.652], ["N", "2e", 0.5641, 0.25, 0.6635], ["N", "2e", 0.6295, 0.25, 0.0923]], "relaxed_in": "r²SCAN", "starting_structure": "a calculated one from the Alexandria database"}, "values": {"refractive_index_at_long_wavelengths": 2.76, "electronic_permittivity": 7.59, "refractive_index_at_589_nm": 3.11, "refractive_index_at_589_nm_by_polarisation": {"at 33° from a": 2.87, "at 52° from c": 3.14, "along b": 3.31}, "birefringence_at_long_wavelengths": 0.211, "birefringence_at_589_nm": 0.443, "abbe_number": null, "onset_of_direct_absorption_at_1_per_μm_eV": 1.98, "onset_above_band_gap_eV": 0.15, "onset_of_direct_absorption_at_10_per_μm_eV": 2.69, "direct_absorption_at_589_nm_per_μm": 1.5, "efficiency_of_an_ideal_solar_cell_0.5_μm_thick_by_direct_absorption_percent": 20.8}, "ground_state": {"method": "r²SCAN", "program": "dft", "energy_above_hull_meV_per_atom": 51, "magnetic_order": "none"}, "notes_on_the_results": {"notes": ["Every transition is moved up by 0.63 eV, which makes the least direct gap 1.86 eV, as in HSE06. The band gap in HSE06 is 1.82 eV, and without phonons nothing is absorbed between the two.", "The transition across r²SCAN's least direct gap, at Γ, is weak: its Kane energy 2|p|²/m is 0.34 eV, as a mean over polarisations. The first transition at that point whose mean Kane energy is 1 eV or more lies 1.62 eV higher.", "Some polarisation reaches 1 per μm at 1.88 eV, and at 2.55 eV all of them do, a spread of 0.67 eV. The first polarisation lies along b and the last nearly perpendicular to the ab plane, 90° apart.", "Up to 9 eV, the mean ε₂, smoothed by 0.1 eV, has peaks of 8.3 at 3.2 eV, 7.6 at 4.0 eV, 7.3 at 5.2 eV and 7.6 at 6.3 eV.", "Light of 589 nm lies above the direct gap, so the index there is the real part of a complex one, which we haven't tested and which can change fast with the wavelength. The mean index rises by 0.3520 from 656 to 486 nm, for an Abbe number of 6.0, which doesn't count, since the crystal absorbs at or near those wavelengths.", "Sunlight (AM1.5G) offers 19.0 mA/cm² above the band gap of 1.82 eV, of which a film 500 nm thick on a mirror, with no reflection at its front, absorbs 14.8. With only the radiative loss of a perfect absorber with that gap, a film's efficiency would be 20.8%.", "The remaining notes are on the crystal's structure and ground state.", "The crystal lies 51 meV per atom above another structure of this formula, one from the Materials Project in space group C2/c."]}, "run_times": {"this_property": ["HSE06 single point with band energies (10 atoms, 96 k-points, bands at 3 k-points): 21 s on 16 vCPUs (AMD EPYC).", "r²SCAN single point with independent-particle optics (10 atoms, 96 k-points, 48-point k-mesh for the optics, 93 bands, k·p interpolation between the k-points): 39 s on 4 vCPUs (AMD EPYC).", "r²SCAN single point with independent-particle optics (10 atoms, 96 k-points, 1 k-point for the optics, 34 empty bands): 11 s on 4 vCPUs (AMD EPYC).", "Together these used 8.9 vCPU-minutes."]}}